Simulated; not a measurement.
{"subject": "Diffusion of Sb along the coincidence interface of Cu(111) with bcc Ta(110)", "series": ["Solutes and the host's own atoms diffusing along the coincidence interface of Cu(111) with bcc Ta(110), in which the moving element changes", "Diffusion of Sb along interfaces of Cu (fcc), in which the liner or cap changes"], "method": "Plane-wave PAW r²SCAN, at a cutoff of 450 eV, with no spin–orbit coupling, zero-point energy, tunnelling or entropy. The periodic cell has 138 sites and one defect, 8.8 Å from its images. Its size is fixed, as are the atoms at its second interface, 14.7 Å away through the Cu and 9.3 Å on the other side. The perfect crystal's cell has 108 sites, and meshes that are about as dense. A learned potential proposed the defect's forms and the hops between them, some of several atoms at once, from 4.5 Å into the Cu, where heights are negative, to 1.0 Å beyond the interface. The guest wasn't tried on the sites of the Ta or inside that, where it may lie lower. An optimiser of ours then relaxed on r²SCAN's forces the forms that might be lowest, and the forms and saddles of the lowest routes, aiming at 0.03 eV/Å, on 5 k-points and with a Gaussian smearing of 0.25 eV. Those runs had no spin. It passed by those of the host's hops that the potential, corrected by the case's DFT results, put about 0.3 eV or more under their route's top. For some lesser hop it found only a path that stays under the route's top, and no saddle. Hops in which atoms pass from site to site in a ring round the cell were left out. Each relaxed hop was traced from end to end, in steps that move no atom by more than about 1 Å, so a short one may have no points but its ends and its top. No frequencies were calculated. Each energy is a single point on 31 k-points, with a search for lower electronic states, extrapolated from a smearing of 0.15 eV. There the program solves a few k-points and interpolates to the rest, and the search's trials take a coarser mesh. The other methods are such single points on r²SCAN's deciding structures, on 31 k-points, scaled to their own volume of Cu: PBEsol (360 eV, lengths × 0.9964) and RPBE (360 eV, lengths × 1.0269). Lengths, charges and moments are r²SCAN's. A route is a chain of hops that carries Sb on without end, at least partly along the named direction, and its migration barrier is its highest point over that defect's lowest form. A guest and its vacancy or extra atom travel together, within about half the cell's width, so routes on which they part are left out. Each activation energy counts from the lowest state in its own cell, so where the interface binds the mover it can have a higher one than the crystal and still carry more. An activation energy adds the cost of forming that defect from the lowest state of Sb in the same cell, with the host's atoms taken from or given to the perfect crystal.", "known_errors": "In random cases without a gap, a second search, twice as hard and on another potential, changed the easiest direction's value by 0.03 eV on average (2% of the mean value), and by over 0.1 eV in 4 of 32, and the other direction's by 0.02 eV on average (1% of the mean value), and by over 0.1 eV in 3 of 32. In tests, mostly of metals' grain boundaries, a new search in a cell of about twice the area changed the easiest direction's value by 0.15 eV on average (8% of the mean value), and by over 0.1 eV in 7 of 12, and the other direction's by 0.13 eV on average (6% of the mean value), and by over 0.1 eV in 3 of 11. One ordered boundary or interface at 0 K isn't a real one, which is more disordered and has many routes.", "lab_check": "This sort missed its lab check, of activation energies along wires' interfaces. Differences between liners or caps were off by 0.39 eV, or 128% of their measured size. Real liners and caps are often amorphous, and ours are crystals.", "clean_interface": {"method": "r²SCAN", "surface_cells_of_wire_and_partner": [14, 10], "angle_between_their_shortest_lattice_vectors_deg": 10.2, "wire_strain_percent": 0, "partner_principal_strains_percent": [3.1, -2.7], "wire_thickness_A": 14.7, "partner_thickness_A": 9.2, "wire_atoms_in_a_full_layer": 14, "wire_atoms_added_at_the_interface": 0, "wires_outer_layers": [{"atoms": 14, "spacing_from_the_partners_first_layer_A": 2.31}], "pairs_across_the_interface": {"Cu-Ta": {"shortest_A": 2.53, "within_3.62_A": {"pairs_per_nm2": 58.1, "mean_A": 2.99}}}, "work_of_separation_J_m2": 3.49, "work_of_parting_one_layer_within_the_wire_J_m2": 3.08, "found_by": "learned potentials' searches over translations and the number of the wire's atoms, with the lowest forms relaxed in r²SCAN. The orientation and termination were chosen, and the interface was kept sharp."}, "doubts": ["Some of these results are doubtful; see the notes after them."], "in_the_perfect_crystal": [{"defect": "Sb on a site", "searched": {"PET-MAD": {"starts": 5, "forms": 1}, "r²SCAN": {"forms": 1}}, "forms": [{"form": "A", "Sb": {"neighbours_A": {"Cu": [2.62, 2.62, 2.62, 2.62, 2.62, 2.62, 2.62, 2.62, 2.62, 2.62, 2.62, 2.62]}, "next_atom_beyond_those_A": 3.6, "Voronoi_volume_A3": 12.7, "from_the_nearest_Cu_site_A": 0.0, "Bader_charge_e": 0.09}, "over_the_lowest_form_eV": {"r²SCAN": 0.0}}], "lowest_form_over_the_lowest_state_of_Sb_here_eV": {"r²SCAN": 0.0, "PBEsol": 0.0, "RPBE": 0.0}}, {"defect": "Sb in place of Cu, with one Cu vacancy", "searched": {"PET-MAD": {"starts": 20, "forms": 5, "paths": 9}, "r²SCAN": {"forms": 2, "paths": 2, "further_tops_looked_at": 1}}, "forms": [{"form": "A", "Sb": {"neighbours_A": {"Cu": [2.56, 2.56, 2.56, 2.56, 2.61, 2.61, 2.68, 2.68, 2.69, 2.69, 2.72]}, "next_atom_beyond_those_A": 3.44, "Voronoi_volume_A3": 14.0, "from_the_nearest_Cu_site_A": 0.18, "Bader_charge_e": 0.09}, "emptiest_Cu_site_before_it_was_emptied": {"neighbours_A": {"Cu": [2.53, 2.53, 2.53, 2.53, 2.53, 2.53, 2.53, 2.53, 2.53, 2.53, 2.53, 2.53]}, "next_atom_beyond_those_A": 3.58, "Voronoi_volume_A3": 11.4}, "nearest_atom_to_that_site_now_A": 2.34, "Sb_to_that_A": 2.34, "over_the_lowest_form_eV": {"r²SCAN": 0.0}}, {"form": "B", "Sb": {"neighbours_A": {"Cu": [2.61, 2.62, 2.62, 2.62, 2.62, 2.62, 2.62, 2.63, 2.63, 2.63, 2.63, 2.63]}, "next_atom_beyond_those_A": 3.58, "Voronoi_volume_A3": 12.8, "from_the_nearest_Cu_site_A": 0.02, "Bader_charge_e": 0.09}, "emptiest_Cu_site_before_it_was_emptied": {"neighbours_A": {"Cu": [2.53, 2.53, 2.53, 2.53, 2.53, 2.53, 2.53, 2.53, 2.53, 2.53, 2.53, 2.53]}, "next_atom_beyond_those_A": 3.58, "Voronoi_volume_A3": 11.4}, "nearest_atom_to_that_site_now_A": 2.43, "Sb_to_that_A": 4.36, "over_the_lowest_form_eV": {"r²SCAN": 0.42}}], "lowest_form_over_the_lowest_state_of_Sb_here_eV": {"r²SCAN": 0.73, "PBEsol": 0.84, "RPBE": 0.65}, "main_hops": [{"hop": 1, "between_forms": ["A", "A"], "atoms_that_move_A": [["Sb", 2.16]], "Sb_at_the_top": {"neighbours_A": {"Cu": [2.45, 2.45, 2.45, 2.45, 2.8, 2.8, 2.8, 2.8]}, "next_atom_beyond_those_A": 3.33, "Voronoi_volume_A3": 15.6, "Bader_charge_e": 0.16}, "top_over_its_two_ends_eV": {"r²SCAN": [0.56, 0.56]}, "top_over_the_lowest_form_eV": {"r²SCAN": 0.56}}, {"hop": 2, "between_forms": ["A", "B"], "atoms_that_move_A": [["Cu", 2.42]], "Cu_at_the_top": {"neighbours_A": {"Cu": [2.33, 2.34, 2.35, 2.36]}, "next_atom_beyond_those_A": 2.7, "Voronoi_volume_A3": 14.5, "Bader_charge_e": 0.08}, "top_over_its_two_ends_eV": {"r²SCAN": [0.89, 0.48]}, "top_over_the_lowest_form_eV": {"r²SCAN": 0.89}}], "lowest_route_in_any_direction": {"hops_in_a_repeat": 7, "repeat_A": 2.53, "highest_hop": 2, "migration_barrier_eV": {"r²SCAN": 0.89, "PBEsol": 0.89, "RPBE": 0.76}}}, {"defect": "Sb as an interstitial, or on a site beside an interstitial Cu atom", "not_calculated": "The learned potential put this defect's forms, and any routes that it found, over 1 eV above another's."}], "at_the_interface": [{"defect": "Sb on a site", "searched": {"PET-MAD": {"starts": 44, "forms": 27}, "r²SCAN": {"forms": 5}}, "forms": [{"form": "A", "Sb": {"height_A": -1.03, "neighbours_A": {"Cu": [2.57, 2.57, 2.62, 2.64, 2.67, 2.72, 2.76, 2.77, 2.85], "Ta": [2.76, 3.01, 3.11]}, "next_atom_beyond_those_A": 3.23, "Voronoi_volume_A3": 14.5, "from_the_nearest_Cu_site_A": 0.07, "Bader_charge_e": -0.29}, "over_the_lowest_form_eV": {"r²SCAN": 0.0}}, {"form": "B", "Sb": {"height_A": -1.03, "neighbours_A": {"Cu": [2.57, 2.59, 2.6, 2.62, 2.66, 2.72, 2.76, 2.8, 2.87], "Ta": [2.75, 3.0, 3.11]}, "next_atom_beyond_those_A": 3.24, "Voronoi_volume_A3": 14.5, "from_the_nearest_Cu_site_A": 0.04, "Bader_charge_e": -0.29}, "over_the_lowest_form_eV": {"r²SCAN": 0.0}}], "lowest_form_over_the_lowest_state_of_Sb_here_eV": {"r²SCAN": 0.0, "PBEsol": 0.0, "RPBE": 0.0}}, {"defect": "Sb in place of Cu, with one Cu vacancy", "searched": {"PET-MAD": {"starts": 292, "forms": 260, "paths": 357}, "r²SCAN": {"forms": 19, "paths": 7, "further_tops_looked_at": 5}}, "forms": [{"form": "A", "Sb": {"height_A": -1.08, "neighbours_A": {"Cu": [2.55, 2.57, 2.59, 2.62, 2.78, 2.85, 2.97, 3.04, 3.2], "Ta": [2.8, 2.92, 3.02]}, "next_atom_beyond_those_A": 3.41, "Voronoi_volume_A3": 16.2, "from_the_nearest_Cu_site_A": 0.37, "Bader_charge_e": -0.34}, "emptiest_Cu_site_before_it_was_emptied": {"height_A": -1.41, "neighbours_A": {"Cu": [2.41, 2.42, 2.43, 2.45, 2.46, 2.49, 2.5, 2.53, 2.62], "Ta": [2.53]}, "next_atom_beyond_those_A": 3.44, "Voronoi_volume_A3": 11.8}, "nearest_atom_to_that_site_now_A": 2.06, "Sb_to_that_A": 2.06, "over_the_lowest_form_eV": {"r²SCAN": 0.0}}, {"form": "B", "Sb": {"height_A": -1.05, "neighbours_A": {"Cu": [2.54, 2.58, 2.59, 2.6, 2.73, 2.73, 2.73, 2.93], "Ta": [2.75, 2.98, 3.13, 3.18]}, "next_atom_beyond_those_A": 3.54, "Voronoi_volume_A3": 15.2, "from_the_nearest_Cu_site_A": 0.09, "Bader_charge_e": -0.34}, "emptiest_Cu_site_before_it_was_emptied": {"height_A": -1.41, "neighbours_A": {"Cu": [2.42, 2.44, 2.44, 2.45, 2.47, 2.48, 2.49, 2.5, 2.63], "Ta": [2.54]}, "next_atom_beyond_those_A": 3.35, "Voronoi_volume_A3": 11.9}, "nearest_atom_to_that_site_now_A": 2.15, "Sb_to_that_A": 2.68, "over_the_lowest_form_eV": {"r²SCAN": 0.01}}, {"form": "C", "Sb": {"height_A": -1.05, "neighbours_A": {"Cu": [2.51, 2.6, 2.61, 2.62, 2.65, 2.73, 2.8, 2.87], "Ta": [2.75, 2.99, 3.1]}, "next_atom_beyond_those_A": 3.22, "Voronoi_volume_A3": 15.2, "from_the_nearest_Cu_site_A": 0.3, "Bader_charge_e": -0.33}, "emptiest_Cu_site_before_it_was_emptied": {"height_A": -1.41, "neighbours_A": {"Cu": [2.42, 2.44, 2.44, 2.45, 2.47, 2.48, 2.49, 2.5, 2.63], "Ta": [2.54]}, "next_atom_beyond_those_A": 3.35, "Voronoi_volume_A3": 11.9}, "nearest_atom_to_that_site_now_A": 2.22, "Sb_to_that_A": 2.25, "over_the_lowest_form_eV": {"r²SCAN": 0.02}}, {"form": "D", "Sb": {"height_A": -1.05, "neighbours_A": {"Cu": [2.55, 2.58, 2.6, 2.6, 2.69, 2.71, 2.76, 2.92], "Ta": [2.76, 2.98, 3.06]}, "next_atom_beyond_those_A": 3.26, "Voronoi_volume_A3": 15.1, "from_the_nearest_Cu_site_A": 0.32, "Bader_charge_e": -0.34}, "emptiest_Cu_site_before_it_was_emptied": {"height_A": -1.25, "neighbours_A": {"Cu": [2.4, 2.48, 2.49, 2.49, 2.5, 2.5, 2.52, 2.53, 2.73], "Ta": [2.59]}, "next_atom_beyond_those_A": 3.11, "Voronoi_volume_A3": 12.5}, "nearest_atom_to_that_site_now_A": 2.0, "Sb_to_that_A": 3.02, "over_the_lowest_form_eV": {"r²SCAN": 0.22}}, {"form": "E", "Sb": {"height_A": -1.19, "neighbours_A": {"Cu": [2.45, 2.55, 2.56, 2.63, 2.68, 2.69, 2.78, 2.93], "Ta": [2.76, 2.99, 3.09]}, "next_atom_beyond_those_A": 3.39, "Voronoi_volume_A3": 15.3, "from_the_nearest_Cu_site_A": 0.17, "Bader_charge_e": -0.26}, "emptiest_Cu_site_before_it_was_emptied": {"height_A": -1.25, "neighbours_A": {"Cu": [2.4, 2.48, 2.49, 2.49, 2.5, 2.5, 2.52, 2.53, 2.73], "Ta": [2.59]}, "next_atom_beyond_those_A": 3.11, "Voronoi_volume_A3": 12.5}, "nearest_atom_to_that_site_now_A": 2.09, "Sb_to_that_A": 2.44, "over_the_lowest_form_eV": {"r²SCAN": 0.52}}, {"form": "F", "Sb": {"height_A": -1.19, "neighbours_A": {"Cu": [2.53, 2.54, 2.58, 2.63, 2.65, 2.66, 2.86, 2.87], "Ta": [2.89, 2.95, 3.15]}, "next_atom_beyond_those_A": 3.41, "Voronoi_volume_A3": 15.6, "from_the_nearest_Cu_site_A": 0.34, "Bader_charge_e": -0.24}, "emptiest_Cu_site_before_it_was_emptied": {"height_A": -3.29, "neighbours_A": {"Cu": [2.49, 2.5, 2.5, 2.51, 2.51, 2.51, 2.53, 2.53, 2.53, 2.55, 2.56, 2.56]}, "next_atom_beyond_those_A": 3.51, "Voronoi_volume_A3": 11.3}, "nearest_atom_to_that_site_now_A": 2.33, "Sb_to_that_A": 2.33, "over_the_lowest_form_eV": {"r²SCAN": 0.7}}], "lowest_form_over_the_lowest_state_of_Sb_here_eV": {"r²SCAN": 0.19, "PBEsol": 0.26, "RPBE": 0.25}, "main_hops": [{"hop": 1, "between_forms": ["one that isn't listed", "F"], "atoms_that_move_A": [["Cu", 2.97], ["Cu", 1.73]], "Cu_at_the_top": {"height_A": -1.9, "neighbours_A": {"Cu": [2.28, 2.4, 2.46, 2.55, 2.57, 2.61, 2.71], "Sb": [2.45], "Ta": [2.89]}, "next_atom_beyond_those_A": 3.22, "Voronoi_volume_A3": 14.0, "Bader_charge_e": -0.08}, "top": "A saddle that converged only to 0.04 eV/Å.", "top_over_the_lowest_form_eV": {"r²SCAN": 1.38}}, {"hop": 2, "between_forms": ["E", "F"], "atoms_that_move_A": [["Cu", 2.83]], "Cu_at_the_top": {"height_A": -2.38, "neighbours_A": {"Cu": [2.27, 2.34, 2.4, 2.55, 2.56], "Sb": [2.46]}, "next_atom_beyond_those_A": 2.85, "Voronoi_volume_A3": 14.4, "Bader_charge_e": 0.02}, "top_over_its_two_ends_eV": {"r²SCAN": [0.9, 0.72]}, "top_over_the_lowest_form_eV": {"r²SCAN": 1.42}}, {"hop": 3, "between_forms": ["D", "E"], "atoms_that_move_A": [["Cu", 2.71], ["Sb", 2.41]], "Sb_at_the_top": {"height_A": -1.21, "neighbours_A": {"Cu": [2.44, 2.56, 2.58, 2.62, 2.65, 2.68, 2.79, 2.83], "Ta": [2.75, 2.96]}, "next_atom_beyond_those_A": 3.19, "Voronoi_volume_A3": 14.9, "Bader_charge_e": -0.21}, "top_over_its_two_ends_eV": {"r²SCAN": [1.21, 0.91]}, "top_over_the_lowest_form_eV": {"r²SCAN": 1.43}}], "lowest_route_along_[-101]": {"highest_hop": 3, "migration_barrier_eV": {"r²SCAN": 1.43, "PBEsol": 1.42, "RPBE": 1.17}}, "lowest_route_along_[1-21]": {"highest_hop": 3, "migration_barrier_eV": {"r²SCAN": 1.43, "PBEsol": 1.42, "RPBE": 1.17}}}, {"defect": "Sb as an interstitial, or on a site beside an interstitial Cu atom", "not_calculated": "The learned potential put this defect's forms, and any routes that it found, over 1 eV above another's."}], "result": {"in the perfect crystal": {"carried_in_r²SCAN_by": "Sb in place of Cu, with one Cu vacancy", "activation_energy_eV": {"r²SCAN": 1.63, "PBEsol": 1.73, "RPBE": 1.41}}, "along [-101]": {"carried_in_r²SCAN_by": "Sb in place of Cu, with one Cu vacancy", "activation_energy_eV": {"r²SCAN": 1.62, "PBEsol": 1.68, "RPBE": 1.43}}, "along [1-21]": {"carried_in_r²SCAN_by": "Sb in place of Cu, with one Cu vacancy", "activation_energy_eV": {"r²SCAN": 1.62, "PBEsol": 1.68, "RPBE": 1.43}}, "segregation_energy_eV_negative_if_bound": {"r²SCAN": -0.63, "PBEsol": -0.56, "RPBE": -0.62}, "easiest_top_over_the_lowest_state_in_the_perfect_crystal_eV": {"r²SCAN": 0.98, "PBEsol": 1.12, "RPBE": 0.8}, "easiest_direction_less_the_perfect_crystal_eV": {"r²SCAN": -0.01, "PBEsol": -0.05, "RPBE": 0.01}, "agreement": "In r²SCAN, PBEsol and RPBE the difference is within 0.05 eV of zero.", "with_the_segregation_energy_counted": {"about": "That difference plus the segregation energy is the change in the activation energy of the flux of Sb, while it's dilute and in equilibrium with the perfect crystal. A strongly bound one soon fills its sites, and then gains less.", "easiest_direction_less_the_perfect_crystal_eV": {"r²SCAN": -0.65, "PBEsol": -0.62, "RPBE": -0.61}, "agreement": "The methods agree on the sign. In r²SCAN, PBEsol and RPBE that flux has a lower activation energy along the interface. They span 0.04 eV, or 6% of the largest."}, "log10_rates": {"about": "The common logarithm of (kT/h) exp(−E/kT), per second, with that activation energy as E. The prefactor is assumed, and entropies and correlation are left out, so it may be off by a few powers of ten.", "at_100_C": {"easiest direction": {"r²SCAN": -9.0, "PBEsol": -9.8, "RPBE": -6.4, "spread": 3.4}, "perfect crystal": {"r²SCAN": -9.1, "PBEsol": -10.5, "RPBE": -6.2, "spread": 4.3}}, "at_400_C": {"easiest direction": {"r²SCAN": 1.0, "PBEsol": 0.6, "RPBE": 2.4, "spread": 1.8}, "perfect crystal": {"r²SCAN": 0.9, "PBEsol": 0.2, "RPBE": 2.6, "spread": 2.4}}}}, "structures": {"of": "Sb in place of Cu, with one Cu vacancy, at the interface, relaxed in r²SCAN", "cell_A": [[7.5846, 4.379, 0.0], [-2.5282, 8.7579, 0.0], [0.9129, 1.7468, 23.9855]], "interface_at_z_A": 11.99, "symbols": "Ta Ta Ta Ta Ta Ta Ta Ta Ta Ta Cu Cu Cu Cu Cu Cu Cu Cu Cu Cu Cu Cu Cu Cu Ta Ta Ta Ta Ta Ta Ta Ta Ta Ta Ta Ta Ta Ta Ta Ta Ta Ta Ta Ta Ta Ta Ta Ta Ta Ta Ta Ta Ta Ta Cu Cu Cu Cu Cu Cu Cu Cu Cu Cu Cu Cu Cu Cu Cu Cu Cu Cu Cu Cu Cu Cu Cu Cu Cu Cu Cu Cu Cu Cu Cu Cu Cu Cu Cu Cu Cu Cu Cu Cu Cu Cu Cu Cu Cu Cu Cu Cu Cu Cu Cu Cu Cu Cu Cu Cu Cu Cu Cu Cu Cu Cu Cu Cu Cu Cu Cu Cu Cu Cu Cu Cu Cu Cu Cu Cu Cu Cu Cu Cu Cu Cu Sb", "lowest_form_A": [[3.62, 4.77, 20.0], [0.04, 10.9, 20.0], [2.33, 9.19, 20.1], [1.36, 6.51, 20.11], [0.34, 3.87, 20.05], [6.9, 5.65, 20.02], [3.34, 11.82, 20.03], [-0.98, 8.27, 20.04], [5.62, 10.02, 20.08], [4.63, 7.39, 20.05], [4.9, 8.84, 22.41], [6.29, 11.15, 22.4], [5.03, 13.2, 22.3], [6.22, 6.82, 22.32], [1.11, 6.77, 22.62], [0.08, 9.01, 22.3], [1.11, 2.26, 22.24], [7.39, 9.02, 22.46], [2.48, 8.84, 22.6], [1.38, 11.19, 22.22], [2.27, 4.45, 22.22], [3.82, 10.99, 22.42], [5.09, 4.63, 22.24], [3.55, 6.62, 22.31], [6.2, 7.82, 13.15], [5.21, 5.2, 13.07], [5.07, 12.21, 13.17], [3.97, 9.56, 13.21], [2.97, 6.92, 13.19], [1.89, 4.34, 13.15], [0.96, 1.71, 13.09], [1.55, 11.29, 12.98], [0.7, 8.63, 13.16], [-0.34, 6.04, 13.19], [0.3, 3.88, 15.44], [6.88, 5.63, 15.39], [-0.95, 8.26, 15.46], [5.6, 10.01, 15.49], [4.6, 7.37, 15.46], [3.6, 4.75, 15.4], [0.06, 10.88, 15.38], [3.32, 11.77, 15.39], [2.33, 9.14, 15.46], [1.33, 6.51, 15.48], [1.96, 4.33, 17.74], [0.95, 1.7, 17.71], [0.69, 8.7, 17.77], [-0.32, 6.07, 17.8], [6.25, 7.83, 17.76], [5.24, 5.2, 17.71], [1.7, 11.34, 17.71], [4.99, 12.21, 17.75], [3.97, 9.6, 17.79], [2.97, 6.96, 17.79], [5.34, 6.43, 0.51], [-1.0, 4.25, 0.6], [5.38, 10.85, 0.45], [6.62, 4.25, 0.39], [1.55, 4.23, 0.5], [0.27, 6.48, 0.61], [-0.94, 8.69, 0.37], [0.28, 2.06, 0.42], [2.83, 6.4, 0.56], [1.56, 8.66, 0.51], [2.84, 2.1, 0.34], [4.1, 8.62, 0.51], [2.83, 10.83, 0.42], [4.09, 4.26, 0.4], [6.65, 5.73, 2.5], [0.32, 3.53, 2.57], [-0.98, 5.73, 2.6], [5.39, 12.31, 2.48], [2.86, 3.54, 2.5], [1.56, 5.72, 2.6], [0.3, 7.95, 2.57], [1.61, 1.37, 2.47], [4.11, 5.71, 2.56], [2.82, 7.91, 2.57], [1.58, 10.13, 2.52], [5.35, 7.9, 2.59], [4.1, 10.11, 2.52], [5.39, 3.54, 2.48], [1.57, 7.2, 4.64], [2.85, 9.38, 4.61], [4.14, 2.82, 4.57], [2.86, 5.01, 4.61], [5.36, 9.37, 4.65], [4.14, 11.57, 4.56], [5.4, 5.01, 4.56], [4.1, 7.19, 4.63], [-0.95, 7.2, 4.63], [0.36, 0.64, 4.54], [6.65, 7.19, 4.6], [0.34, 9.4, 4.61], [1.63, 2.83, 4.58], [0.31, 5.0, 4.65], [2.84, 6.48, 6.69], [4.12, 8.63, 6.73], [2.89, 10.83, 6.65], [4.14, 4.3, 6.62], [6.66, 8.65, 6.71], [5.39, 10.82, 6.7], [6.7, 4.28, 6.58], [5.4, 6.48, 6.63], [0.33, 6.47, 6.73], [-0.91, 8.66, 6.67], [0.38, 2.11, 6.6], [1.61, 8.66, 6.72], [2.9, 2.11, 6.68], [1.62, 4.3, 6.67], [4.12, 5.8, 8.66], [5.44, 7.94, 8.8], [4.14, 10.06, 8.77], [2.88, 12.35, 8.57], [0.42, 3.56, 8.71], [-0.88, 5.74, 8.81], [5.42, 12.3, 8.7], [6.73, 5.78, 8.57], [1.64, 5.73, 8.8], [0.36, 7.94, 8.81], [1.62, 1.39, 8.71], [2.86, 7.91, 8.86], [1.62, 10.14, 8.79], [2.92, 3.59, 8.73], [5.45, 5.15, 10.52], [6.85, 7.12, 10.74], [5.5, 9.46, 10.97], [1.81, 2.9, 10.82], [0.38, 4.89, 10.87], [-0.95, 7.28, 10.89], [5.36, 13.72, 10.77], [3.07, 5.06, 10.91], [1.48, 7.02, 10.97], [0.22, 9.49, 10.79], [4.33, 7.29, 10.98], [2.6, 9.12, 11.03], [3.6, 11.48, 10.91]], "top_of_the_easiest_route_A": [[3.62, 4.77, 20.0], [0.04, 10.9, 20.0], [2.33, 9.19, 20.1], [1.36, 6.51, 20.11], [0.34, 3.87, 20.05], [6.9, 5.65, 20.02], [3.34, 11.82, 20.03], [-0.98, 8.27, 20.04], [5.62, 10.02, 20.08], [4.63, 7.39, 20.05], [4.9, 8.84, 22.41], [6.29, 11.15, 22.4], [5.03, 13.2, 22.3], [6.22, 6.82, 22.32], [1.11, 6.77, 22.62], [0.08, 9.01, 22.3], [1.11, 2.26, 22.24], [7.39, 9.02, 22.46], [2.48, 8.84, 22.6], [1.38, 11.19, 22.22], [2.27, 4.45, 22.22], [3.82, 10.99, 22.42], [5.09, 4.63, 22.24], [3.55, 6.62, 22.31], [6.42, 7.78, 13.25], [5.38, 5.19, 13.15], [5.17, 12.24, 13.15], [4.12, 9.66, 13.07], [3.11, 6.98, 13.17], [2.14, 4.34, 13.19], [1.08, 1.74, 13.2], [1.86, 11.4, 13.18], [0.86, 8.8, 13.09], [-0.1, 6.11, 13.0], [0.43, 3.91, 15.47], [6.99, 5.65, 15.46], [-0.83, 8.28, 15.42], [5.74, 10.04, 15.39], [4.7, 7.41, 15.46], [3.7, 4.79, 15.45], [0.17, 10.91, 15.47], [3.48, 11.79, 15.45], [2.46, 9.18, 15.42], [1.41, 6.55, 15.42], [2.0, 4.35, 17.75], [1.0, 1.71, 17.75], [0.75, 8.71, 17.76], [-0.27, 6.09, 17.76], [6.29, 7.85, 17.76], [5.29, 5.22, 17.75], [1.76, 11.34, 17.74], [5.06, 12.22, 17.75], [4.03, 9.61, 17.77], [3.01, 6.99, 17.76], [5.21, 6.39, 0.5], [-1.12, 4.22, 0.57], [5.25, 10.82, 0.46], [6.48, 4.21, 0.39], [1.43, 4.18, 0.52], [0.16, 6.44, 0.58], [-1.08, 8.65, 0.38], [0.15, 2.01, 0.42], [2.71, 6.36, 0.56], [1.44, 8.63, 0.5], [2.7, 2.06, 0.35], [3.98, 8.58, 0.51], [2.7, 10.79, 0.41], [3.96, 4.22, 0.41], [6.41, 5.65, 2.52], [0.08, 3.45, 2.56], [-1.19, 5.67, 2.57], [5.15, 12.25, 2.49], [2.62, 3.46, 2.54], [1.35, 5.64, 2.58], [0.08, 7.88, 2.54], [1.36, 1.3, 2.49], [3.88, 5.64, 2.57], [2.6, 7.85, 2.55], [1.34, 10.07, 2.51], [5.13, 7.83, 2.57], [3.87, 10.05, 2.51], [5.14, 3.48, 2.5], [1.26, 7.1, 4.6], [2.52, 9.31, 4.58], [3.79, 2.72, 4.62], [2.52, 4.89, 4.64], [5.04, 9.29, 4.58], [3.78, 11.49, 4.57], [5.05, 4.89, 4.62], [3.78, 7.09, 4.62], [-1.27, 7.11, 4.58], [-0.01, 0.53, 4.58], [6.31, 7.07, 4.6], [-0.01, 9.31, 4.58], [1.26, 2.71, 4.63], [-0.01, 4.89, 4.61], [2.43, 6.33, 6.67], [3.69, 8.54, 6.63], [2.44, 10.73, 6.68], [3.68, 4.14, 6.73], [6.22, 8.5, 6.62], [4.95, 10.75, 6.62], [6.21, 4.14, 6.69], [4.95, 6.31, 6.68], [-0.08, 6.35, 6.6], [-1.38, 8.57, 6.62], [-0.12, 1.94, 6.69], [1.17, 8.56, 6.63], [2.43, 1.98, 6.72], [1.16, 4.14, 6.72], [3.56, 5.58, 8.8], [4.82, 7.73, 8.65], [3.65, 9.97, 8.72], [2.35, 12.14, 8.81], [-0.21, 3.36, 8.74], [-1.42, 5.61, 8.54], [4.91, 12.19, 8.76], [6.1, 5.54, 8.81], [1.03, 5.59, 8.77], [-0.22, 7.81, 8.58], [1.1, 1.28, 8.78], [2.31, 7.75, 8.67], [1.09, 9.97, 8.78], [2.33, 3.44, 8.88], [4.65, 6.42, 10.87], [3.71, 12.64, 10.91], [0.84, 3.95, 10.96], [-1.24, 6.81, 10.68], [-1.41, 9.02, 10.96], [4.53, 15.04, 10.99], [2.04, 6.11, 10.94], [0.85, 8.24, 10.63], [0.04, 10.88, 11.03], [3.22, 8.37, 10.83], [2.42, 10.58, 10.8], [1.2, 12.99, 10.97], [5.8, 8.81, 10.78]]}, "notes_on_the_results": {"doubts": ["For Sb in place of Cu, with one Cu vacancy, at the interface: at its highest point in either direction the two sides have sheared by 0.4 Å, which one defect couldn't do to a wide interface, so that barrier may depend on the cell's width."]}, "run_times": ["search for forms and paths on the learned potential PET-MAD, 15 runs (107 to 138 atoms): 2 to 4,158 s each on 8 vCPUs (AMD EPYC, Intel Xeon).", "search for forms and paths on the learned potential PET-MAD, 2 runs (137 to 139 atoms): 4,107 to 6,511 s each on 16 vCPUs (Intel Xeon).", "force constants on the learned potential PET-MAD, from which DFT's optimiser starts, 11 runs (137 to 138 atoms): 37 to 397 s each on 8 vCPUs (AMD EPYC, Intel Xeon).", "r²SCAN relaxations of forms, paths and saddles in the DFT code, 12 runs (137 to 138 atoms): 22 to 490 s each on one H100.", "r²SCAN single point, with a search for lower electronic states, in the DFT code, 11 runs (137 to 138 atoms): 60 to 73 s each on one H100.", "PBEsol stresses of the perfect crystal, for its lattice, in the DFT code (1 atoms): 4 s on 16 vCPUs (AMD EPYC).", "PBEsol single point, with a search for lower electronic states, in the DFT code, 6 runs (137 to 138 atoms): 27 to 50 s each on one H100.", "RPBE stresses of the perfect crystal, for its lattice, in the DFT code (1 atoms): 5 s on 16 vCPUs (AMD EPYC).", "RPBE single point, with a search for lower electronic states, in the DFT code, 6 runs (137 to 138 atoms): 29 to 35 s each on one H100.", "r²SCAN single point, with a search for lower electronic states, in the DFT code, 2 runs (108 to 138 atoms): 29 to 64 s each on one H200.", "PBEsol single point, with a search for lower electronic states, in the DFT code (138 atoms): 25 s on one H200.", "RPBE single point, with a search for lower electronic states, in the DFT code (138 atoms): 27 s on one H200.", "r²SCAN relaxations of forms, paths and saddles in the DFT code, 5 runs (107 to 108 atoms): 113 to 264 s each on 8 vCPUs (AMD EPYC, Intel Xeon).", "PBEsol single point, with a search for lower electronic states, in the DFT code, 4 runs (107 to 108 atoms): 311 to 496 s each on 8 vCPUs (AMD EPYC).", "RPBE single point, with a search for lower electronic states, in the DFT code, 4 runs (107 to 108 atoms): 311 to 351 s each on 8 vCPUs (AMD EPYC).", "r²SCAN single point, with a search for lower electronic states, in the DFT code, 5 runs (107 to 108 atoms): 357 to 512 s each on 16 vCPUs (AMD EPYC, Intel Xeon)."]}